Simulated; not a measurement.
{"formula": "AcInPuO6", "space_group": "P-31c", "property": "magnetic ground state among collinear orders", "method": {"name": "r²SCAN", "program": "dft", "known_error": "On compounds of Ce, Yb and the actinides in our tests, it told rightly whether a magnet has a net moment or is an antiferromagnet in 29 of 41, and gave moments to 30 of 43 that have no magnetic order."}, "notes": ["The moments are spins alone, and a site's is that within a sphere whose radius is about 0.4 of its atom's shortest bond.", "The values with spin–orbit coupling rest on a further run, with no atom moved and the spins started along c. All the others leave it out. A small change in an actinide's spin doesn't show that the coupling matters little.", "A partly filled 5f shell has several states in r²SCAN, and a calculation can end in one that is up to 0.1 eV per atom above the lowest, with another gap and another ranking of the magnetic orders.", "The moments on plutonium are the spins alone, without the orbital moment, which opposes the spin and is usually as large or larger. The real moments on plutonium, and their order, may be quite different, or they may vanish.", "r²SCAN puts the filled 5f levels of plutonium too high and the empty ones too low, so the real gap may be much wider than r²SCAN's, as it was by 1.5 to 2 eV in our tests of three dioxides.", "The ground state's two gaps alone don't show whether spin–orbit coupling has inverted the bands.", "With spin–orbit coupling a gap in r²SCAN is usually too narrow, unless the bands are inverted, so it needn't be nearer the real one than the gap without."], "caution": "Some of these results are doubtful; see the notes after them.", "values": {"magnetic_order": "ferromagnetic", "kind_of_order_is_decided_in_this_method": false, "net_moment_μB_per_formula_unit": 2.0, "magnetisation_T": 0.16, "site_moments_μB": {"Pu": 2.09, "O": -0.07}, "with_spin_orbit": {"sizes_of_spin_moments_μB": {"Pu": 1.83}, "net_spin_moment_μB_per_formula_unit": 1.78}, "without_it_on_the_same_k_points": {"sizes_of_spin_moments_μB": {"Pu": 2.09}, "net_spin_moment_μB_per_formula_unit": 2.0}, "list_of_orders": [{"order": "parallel spins", "energy_meV_per_magnetic_atom": 0}, {"order": "spins opposed in none of the Pu–Pu pairs at 5.56 Å and half at 6.29 Å", "energy_meV_per_magnetic_atom": 0.3}, {"order": "spins opposed in none of the Pu–Pu pairs at 5.56 Å and all at 6.29 Å", "energy_meV_per_magnetic_atom": 0.7}, {"order": "spins opposed in 2/3 of the Pu–Pu pairs at 5.56 Å and 2/3 at 6.29 Å", "energy_meV_per_magnetic_atom": 4.7}]}, "structure": {"cell": {"a": 5.555, "c": 10.821}, "sites": [["In", "2c", "1/3", "2/3", 0.25], ["Ac", "2b", 0, 0, 0], ["Pu", "2d", "2/3", "1/3", 0.25], ["O", "12i", 0.015, 0.3697, 0.6424]], "relaxed_in": "r²SCAN", "starting_structure": "a calculated one from the Alexandria database"}, "ground_state": {"method": "r²SCAN", "program": "dft", "energy_above_hull_meV_per_atom": 85}, "notes_on_the_results": {"notes": ["By their coarse meshes of k-points, the list's energies can be several meV off.", "The magnetic order is undecided, since the lowest states are too close to rank with confidence. One of them has opposed spins and no net moment, and the values are for another.", "This is the lowest state found from seven collinear starts. The list's distances and energies, per Pu, are from rougher runs with fewer k-points, on the structure relaxed from parallel spins. With the full k-points, and relaxed only where that promised a gain, the best other state lies 0.3 meV per Pu higher. The list leaves out further states, from +4.8 up."]}}